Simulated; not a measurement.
{"material": "NbPtSi on GaN(000-1)", "family": "contacts to nitride semiconductors", "design": {"semiconductor": "GaN", "face": "(000-1)", "contact": "NbPtSi"}, "name": "NbPtSi on GaN(000-1)", "semiconductor": "GaN", "semiconductor_face": "(000-1)", "contact": "NbPtSi", "contact_structure": "relaxed from COD 1522281", "contact_space_group": "Pnma", "spin": "none, so any magnetic order is left out", "terminating_element": null, "segregated_element": null, "method": "Periodic cells of alternating semiconductor and contact, each with two interfaces and its own orientation of the contact, which takes the strain. The learned potential PET-MAD chose each cell's endings and arrangement. Our DFT code then relaxed all but the semiconductor's middle in r²SCAN (PAW, 480 eV). A barrier joins r²SCAN's Fermi level to the bulk's HSE06 band edges through the electrostatic potential in that middle, with spin–orbit coupling in the valence edge. It is the named face's, and the interface energy is the mean of that face's and the opposite one's. The interface energy is against the bulk semiconductor and the strained contact, whose strain energy is the learned potential's, at the chemical potentials given, which are in the middle of any range that is left free, and against the pure element for any added atoms. That with no reservoir has each cell at the potentials that favour it least, of those that the two crystals allow. A relaxation has settled once its forces are under 0.12 eV/Å and the next step promises under 0.03 eV, or once they are under 0.35 eV/Å and two steps have gained under 0.03 eV.", "check_against_measurements": {"summary": "This method failed its comparison with measurements on such contacts. Against published electron barriers of 13 contacts on GaN and AlN, it was 1.16 eV off (root mean square), though studies of n-type and p-type layers differ by more than that among themselves. Within one study, the difference between two contacts was 1.00 eV off, which is worse than the 0.42 eV of predicting none. AlGaN₂, BN, most compounds and interface energies are unchecked. That comparison came before the search was made to favour stoichiometric faces, and a rerun of most of its cases was still worse than predicting none. The calculated gaps of GaN and AlN are 3.15 and 5.61 eV, against a measured 3.43 (Liu et al., MRS Proceedings) and 6.02 (Physical Review B 82, 075208, 2010). So these values are this method's, and aren't known to be a real contact's.", "properties": {}}, "notes": ["with one cell, the barrier is that of the arrangement found, and another search could give a different one", "on this polar face the barrier is rough, as the potential's slope in the semiconductor's middle is followed in a straight line to the face", "every interface is clean and at 0 K; the search lets the outer 3 to 4 Å of each crystal mix, which for a reactive metal can take up most or all of the contact, as that may be only 11 Å thick", "the search is short and can miss the lowest arrangement, and the barriers have no image lowering or band bending", "the k-mesh is shifted to leave out the zone's centre, so states at a band's very edge aren't sampled; a negative barrier means that the Fermi level lies in the band, and its size is rough", "VASP supplied the band edges' small steps from the k-mesh to the true extrema, and the spin–orbit shift", "in choosing the cells, any more or less N than a stoichiometric face has was priced at whichever end of the semiconductor's range of chemical potentials favours it least", "the search could add or remove outer atoms, so the element that meets the contact needn't be the one that usually ends this face"], "electron_barrier_eV": 0.57, "hole_barrier_eV": 2.58, "hse06_band_gap_eV": 3.15, "interface_energy_J_per_m2": 2.16, "interface_energy_with_no_reservoir_J_per_m2": 2.26, "values_are": "means over the cells", "cells_without_a_result": 0, "barrier_standard_error_eV": 0.27, "barrier_standard_error_is": "from the 0.27 eV by which such a contact's cells usually scatter", "chemical_potentials_against_the_elements_eV": {"Ga": -0.65, "N": -0.65, "Nb": -0.86, "Pt": -0.86, "Si": -0.86}, "cells": [{"contact_face": "(001)", "contact_strains_percent": [-1.4, -3.6], "area_angstrom2": 70.4, "formula": "Ga72N72Nb23Pt24Si24", "electron_barrier_eV": 0.57, "hole_barrier_eV": 2.58, "interface_energy_J_per_m2": 2.16, "rough_electron_barrier_at_the_opposite_face_eV": 0.85, "k_mesh": [4, 2, 1], "largest_force_eV_per_angstrom": 0.096, "relaxation_settled": true, "thickest_mixed_layer_angstrom": 0.0, "contact_atoms": 71, "contact_atoms_over_3.6_angstrom_from_the_semiconductors": 53, "structure_from_the_learned_potential": {"lattice_angstrom": [[6.377, 0.0, 0.0], [0.0, 11.045, 0.0], [-2.832, 0.997, 39.104]], "species": ["Nb", "Nb", "Nb", "Si", "Si", "Si", "Pt", "Pt", "Pt", "Pt", "Pt", "Pt", "Si", "Si", "Nb", "Nb", "Ga", "N", "Ga", "Ga", "N", "Ga", "Ga", "Ga", "Ga", "N", "N", "Ga", "N", "N", "N", "N", "N", "Ga", "Ga", "Ga", "Ga", "Ga", "Ga", "N", "Ga", "N", "Ga", "N", "N", "N", "N", "N", "Ga", "Ga", "Ga", "Ga", "Ga", "Ga", "Ga", "Ga", "N", "N", "N", "N", "N", "N", "N", "N", "Ga", "Ga", "Ga", "Ga", "Ga", "Ga", "Ga", "Ga", "N", "N", "N", "N", "N", "N", "N", "N", "Ga", "Ga", "Ga", "Ga", "Ga", "Ga", "Ga", "Ga", "N", "N", "N", "N", "N", "N", "N", "N", "Ga", "Ga", "Ga", "Ga", "Ga", "Ga", "Ga", "Ga", "N", "N", "N", "N", "N", "N", "N", "N", "Ga", "Ga", "Ga", "Ga", "Ga", "Ga", "Ga", "Ga", "N", "N", "N", "N", "N", "N", "N", "N", "Ga", "Ga", "Ga", "Ga", "Ga", "Ga", "Ga", "Ga", "N", "N", "N", "N", "N", "N", "N", "N", "Ga", "Ga", "Ga", "Ga", "Ga", "Ga", "Ga", "Ga", "N", "N", "N", "N", "N", "N", "N", "N", "Si", "Si", "Si", "Nb", "Nb", "Nb", "Si", "Pt", "Pt", "Pt", "Pt", "Pt", "Pt", "Si", "Si", "Si", "Nb", "Nb", "Nb", "Nb", "Nb", "Nb", "Si", "Si", "Si", "Pt", "Pt", "Pt", "Pt", "Pt", "Pt", "Si", "Si", "Si", "Nb", "Nb", "Nb", "Nb", "Nb", "Nb", "Si", "Si", "Si", "Pt", "Pt", "Pt", "Pt", "Pt", "Pt", "Si", "Si", "Si", "Nb", "Nb", "Nb"], "cartesian_positions_angstrom": [[5.526, 6.273, -15.082], [5.505, 10.148, -15.056], [5.333, 2.703, -15.187], [3.477, 0.981, -14.819], [3.499, 4.413, -14.833], [3.704, 8.196, -14.448], [1.136, 4.192, -14.496], [1.085, 1.213, -14.449], [1.238, 8.206, -13.887], [3.142, 10.234, -13.278], [3.05, 2.691, -12.994], [3.179, 6.162, -13.262], [0.766, 6.064, -13.009], [0.745, 10.366, -12.991], [5.29, 4.321, -12.888], [5.187, 0.974, -12.834], [1.652, 2.749, -10.829], [6.351, 3.659, -10.201], [3.149, 10.983, -10.856], [3.195, 5.55, -10.802], [4.795, 0.878, -10.185], [0.044, 5.569, -10.64], [0.101, 11.004, -10.647], [4.756, 8.268, -10.404], [4.62, 2.762, -10.7], [1.648, 0.922, -10.043], [3.14, 3.752, -9.972], [1.591, 8.231, -10.788], [3.143, 9.164, -10.058], [4.802, 6.437, -10.004], [6.392, 9.156, -10.051], [1.623, 6.467, -9.997], [4.779, 2.748, -7.506], [1.618, 0.935, -8.108], [3.168, 3.706, -8.061], [4.783, 6.416, -8.037], [1.61, 6.445, -8.064], [3.162, 9.204, -8.067], [6.396, 9.193, -8.051], [1.593, 8.281, -7.431], [4.783, 0.91, -8.141], [0.006, 0.001, -7.5], [6.371, 3.667, -8.146], [4.779, 8.285, -7.476], [1.574, 2.764, -7.471], [3.202, -0.002, -7.482], [6.388, 5.499, -7.471], [3.189, 5.531, -7.418], [0.003, 5.51, -5.502], [1.595, 8.283, -5.477], [0.001, 0.006, -5.517], [1.586, 2.761, -5.507], [3.189, 5.522, -5.475], [4.782, 8.285, -5.496], [3.195, 0.005, -5.509], [4.784, 2.757, -5.523], [4.79, 6.444, -4.875], [6.374, 9.21, -4.881], [4.786, 0.922, -4.883], [6.37, 3.674, -4.876], [1.589, 6.44, -4.868], [3.19, 9.209, -4.877], [1.595, 0.917, -4.886], [3.188, 3.672, -4.881], [4.783, 6.443, -2.917], [6.377, 9.204, -2.917], [4.783, 0.92, -2.917], [6.377, 3.682, -2.917], [1.594, 6.443, -2.917], [3.188, 9.204, -2.917], [1.594, 0.92, -2.917], [3.188, 3.682, -2.917], [0.0, 5.522, -2.277], [1.594, 8.284, -2.277], [0.0, 0.0, -2.277], [1.594, 2.761, -2.277], [3.188, 5.522, -2.277], [4.783, 8.284, -2.277], [3.188, 0.0, -2.277], [4.783, 2.761, -2.277], [0.0, 5.522, -0.32], [1.594, 8.284, -0.32], [0.0, 0.0, -0.32], [1.594, 2.761, -0.32], [3.188, 5.522, -0.32], [4.783, 8.284, -0.32], [3.188, 0.0, -0.32], [4.783, 2.761, -0.32], [4.783, 6.443, 0.32], [6.377, 9.204, 0.32], [4.783, 0.92, 0.32], [6.377, 3.682, 0.32], [1.594, 6.443, 0.32], [3.188, 9.204, 0.32], [1.594, 0.92, 0.32], [3.188, 3.682, 0.32], [4.783, 6.443, 2.277], [6.377, 9.204, 2.277], [4.783, 0.92, 2.277], [6.377, 3.682, 2.277], [1.594, 6.443, 2.277], [3.188, 9.204, 2.277], [1.594, 0.92, 2.277], [3.188, 3.682, 2.277], [0.0, 5.522, 2.917], [1.594, 8.284, 2.917], [0.0, 0.0, 2.917], [1.594, 2.761, 2.917], [3.188, 5.522, 2.917], [4.783, 8.284, 2.917], [3.188, 0.0, 2.917], [4.783, 2.761, 2.917], [0.002, 5.52, 4.86], [1.588, 8.287, 4.858], [-0.0, 0.012, 4.859], [1.606, 2.764, 4.862], [3.193, 5.517, 4.86], [4.772, 8.279, 4.854], [3.191, 0.009, 4.858], [4.787, 2.77, 4.863], [4.785, 6.435, 5.523], [6.359, 9.209, 5.485], [4.782, 0.936, 5.515], [6.388, 3.679, 5.526], [1.597, 6.437, 5.504], [3.183, 9.212, 5.498], [1.598, 0.928, 5.518], [3.194, 3.682, 5.544], [6.322, 9.21, 7.41], [1.607, 6.431, 7.433], [3.174, 9.221, 7.43], [0.033, 3.669, 7.46], [4.789, 0.954, 7.452], [1.608, 0.928, 7.458], [4.771, 6.426, 7.464], [3.203, 3.694, 7.494], [1.553, 8.29, 8.004], [-0.0, 0.008, 8.059], [4.739, 8.266, 8.093], [3.208, 0.016, 8.106], [0.017, 5.503, 8.117], [3.178, 5.527, 8.158], [4.821, 2.797, 8.165], [1.614, 2.757, 8.178], [1.445, 8.328, 9.892], [6.328, -0.002, 9.979], [0.057, 5.52, 10.026], [4.686, 8.215, 10.036], [3.252, 0.046, 10.051], [4.815, 2.824, 10.11], [1.697, 2.738, 10.133], [3.2, 5.526, 10.131], [6.223, 9.213, 10.598], [3.061, 9.207, 10.591], [1.591, 6.524, 10.685], [4.831, 0.988, 10.707], [1.593, 0.861, 10.702], [4.833, 6.386, 10.719], [3.247, 3.703, 10.781], [0.152, 3.695, 10.998], [2.508, 9.213, 12.289], [1.295, 7.06, 12.408], [1.326, 0.314, 12.419], [6.01, 9.228, 12.762], [5.353, 5.838, 12.727], [5.396, 1.53, 12.726], [0.776, 3.711, 12.774], [3.316, 3.702, 13.016], [3.451, 10.982, 13.583], [3.427, 7.441, 13.585], [1.462, 1.872, 14.243], [1.448, 5.526, 14.251], [1.581, 9.217, 14.737], [3.874, 1.981, 14.789], [3.868, 5.405, 14.808], [4.047, 9.213, 15.009], [5.795, 3.69, 15.056], [5.916, 0.017, 15.135], [5.904, 7.382, 15.144], [2.637, 0.08, 16.506], [2.638, 3.69, 16.331], [2.636, 7.306, 16.507], [0.762, 1.844, 16.646], [0.762, 5.533, 16.653], [0.759, 9.215, 16.907], [4.714, 1.831, 17.123], [4.713, 5.543, 17.131], [4.708, 9.212, 17.288], [0.261, 0.042, 18.299], [0.27, 3.686, 18.134], [0.261, 7.338, 18.293], [4.192, 0.028, 18.718], [4.19, 3.685, 18.571], [4.192, 7.352, 18.717], [2.312, 1.83, 18.927], [2.312, 5.546, 18.931], [2.29, 9.215, 19.033], [5.482, 1.853, 20.208], [5.487, 5.518, 20.195], [5.499, 9.215, 20.342], [0.982, -0.05, 20.632], [1.019, 3.681, 20.422], [0.979, 7.429, 20.625], [3.45, -0.071, 21.043], [3.438, 3.681, 20.895], [3.451, 7.449, 21.039], [1.512, 1.832, 21.943], [1.511, 5.54, 21.927], [1.517, 9.211, 22.204], [3.961, 1.834, 22.388], [3.97, 5.536, 22.361], [3.983, 9.213, 22.728], [5.817, -0.02, 22.916], [5.878, 3.681, 22.58], [5.821, 7.406, 22.912]]}, "structure_relaxed_in_r2scan": {"lattice_angstrom": [[6.377, 0.0, 0.0], [0.0, 11.045, 0.0], [-2.451, 0.971, 39.173]], "species": ["Nb", "Nb", "Nb", "Si", "Si", "Si", "Pt", "Pt", "Pt", "Pt", "Pt", "Pt", "Si", "Si", "Nb", "Nb", "Ga", "N", "Ga", "Ga", "N", "Ga", "Ga", "Ga", "Ga", "N", "N", "Ga", "N", "N", "N", "N", "N", "Ga", "Ga", "Ga", "Ga", "Ga", "Ga", "N", "Ga", "N", "Ga", "N", "N", "N", "N", "N", "Ga", "Ga", "Ga", "Ga", "Ga", "Ga", "Ga", "Ga", "N", "N", "N", "N", "N", "N", "N", "N", "Ga", "Ga", "Ga", "Ga", "Ga", "Ga", "Ga", "Ga", "N", "N", "N", "N", "N", "N", "N", "N", "Ga", "Ga", "Ga", "Ga", "Ga", "Ga", "Ga", "Ga", "N", "N", "N", "N", "N", "N", "N", "N", "Ga", "Ga", "Ga", "Ga", "Ga", "Ga", "Ga", "Ga", "N", "N", "N", "N", "N", "N", "N", "N", "Ga", "Ga", "Ga", "Ga", "Ga", "Ga", "Ga", "Ga", "N", "N", "N", "N", "N", "N", "N", "N", "Ga", "Ga", "Ga", "Ga", "Ga", "Ga", "Ga", "Ga", "N", "N", "N", "N", "N", "N", "N", "N", "Ga", "Ga", "Ga", "Ga", "Ga", "Ga", "Ga", "Ga", "N", "N", "N", "N", "N", "N", "N", "N", "Si", "Si", "Si", "Nb", "Nb", "Nb", "Si", "Pt", "Pt", "Pt", "Pt", "Pt", "Pt", "Si", "Si", "Si", "Nb", "Nb", "Nb", "Nb", "Nb", "Nb", "Si", "Si", "Si", "Pt", "Pt", "Pt", "Pt", "Pt", "Pt", "Si", "Si", "Si", "Nb", "Nb", "Nb", "Nb", "Nb", "Nb", "Si", "Si", "Si", "Pt", "Pt", "Pt", "Pt", "Pt", "Pt", "Si", "Si", "Si", "Nb", "Nb", "Nb"], "cartesian_positions_angstrom": [[5.108, 6.434, -15.131], [5.097, 10.061, -15.112], [4.99, 2.733, -15.181], [3.145, 0.931, -14.855], [3.129, 4.518, -14.889], [3.278, 8.237, -14.552], [0.712, 4.368, -14.549], [0.692, 1.09, -14.535], [0.838, 8.248, -14.084], [2.784, 10.237, -13.255], [2.551, 2.718, -13.306], [2.805, 6.236, -13.252], [0.336, 6.181, -13.046], [0.353, 10.32, -13.046], [4.855, 4.29, -12.933], [4.852, 1.091, -12.84], [1.767, 2.755, -10.904], [6.531, 3.672, -10.069], [3.126, 10.964, -10.865], [3.197, 5.58, -10.829], [4.769, 0.878, -10.154], [0.034, 5.524, -10.691], [0.054, 11.03, -10.716], [4.809, 8.258, -10.394], [4.886, 2.786, -10.683], [1.631, 0.92, -10.081], [3.283, 3.742, -10.056], [1.635, 8.229, -10.736], [3.194, 9.164, -10.038], [4.805, 6.428, -9.994], [6.433, 9.173, -10.052], [1.617, 6.448, -10.007], [4.835, 2.753, -7.497], [1.632, 0.94, -8.149], [3.236, 3.701, -8.128], [4.806, 6.411, -8.048], [1.624, 6.436, -8.076], [3.194, 9.206, -8.064], [6.426, 9.205, -8.062], [1.62, 8.28, -7.431], [4.794, 0.915, -8.151], [0.024, 0.012, -7.494], [6.455, 3.672, -8.123], [4.811, 8.286, -7.462], [1.658, 2.758, -7.461], [3.213, 0.003, -7.475], [6.41, 5.507, -7.441], [3.21, 5.52, -7.425], [0.02, 5.513, -5.497], [1.61, 8.283, -5.485], [0.015, 0.012, -5.526], [1.623, 2.76, -5.516], [3.204, 5.517, -5.489], [4.8, 8.287, -5.5], [3.205, 0.008, -5.516], [4.808, 2.759, -5.533], [4.801, 6.446, -4.866], [6.391, 9.214, -4.872], [4.798, 0.922, -4.877], [6.398, 3.673, -4.87], [1.609, 6.442, -4.86], [3.206, 9.21, -4.87], [1.609, 0.919, -4.874], [3.216, 3.675, -4.868], [4.783, 6.443, -2.917], [6.377, 9.204, -2.917], [4.783, 0.92, -2.917], [6.377, 3.682, -2.917], [1.594, 6.443, -2.917], [3.188, 9.204, -2.917], [1.594, 0.92, -2.917], [3.188, 3.682, -2.917], [0.0, 5.522, -2.277], [1.594, 8.284, -2.277], [0.0, 0.0, -2.277], [1.594, 2.761, -2.277], [3.188, 5.522, -2.277], [4.783, 8.284, -2.277], [3.188, 0.0, -2.277], [4.783, 2.761, -2.277], [0.0, 5.522, -0.32], [1.594, 8.284, -0.32], [0.0, 0.0, -0.32], [1.594, 2.761, -0.32], [3.188, 5.522, -0.32], [4.783, 8.284, -0.32], [3.188, 0.0, -0.32], [4.783, 2.761, -0.32], [4.783, 6.443, 0.32], [6.377, 9.204, 0.32], [4.783, 0.92, 0.32], [6.377, 3.682, 0.32], [1.594, 6.443, 0.32], [3.188, 9.204, 0.32], [1.594, 0.92, 0.32], [3.188, 3.682, 0.32], [4.783, 6.443, 2.277], [6.377, 9.204, 2.277], [4.783, 0.92, 2.277], [6.377, 3.682, 2.277], [1.594, 6.443, 2.277], [3.188, 9.204, 2.277], [1.594, 0.92, 2.277], [3.188, 3.682, 2.277], [0.0, 5.522, 2.917], [1.594, 8.284, 2.917], [0.0, 0.0, 2.917], [1.594, 2.761, 2.917], [3.188, 5.522, 2.917], [4.783, 8.284, 2.917], [3.188, 0.0, 2.917], [4.783, 2.761, 2.917], [0.003, 5.519, 4.868], [1.586, 8.286, 4.868], [-0.0, 0.011, 4.868], [1.608, 2.764, 4.872], [3.194, 5.516, 4.87], [4.77, 8.278, 4.862], [3.192, 0.009, 4.866], [4.789, 2.77, 4.871], [4.786, 6.434, 5.516], [6.358, 9.208, 5.476], [4.783, 0.936, 5.509], [6.391, 3.679, 5.52], [1.599, 6.436, 5.498], [3.181, 9.212, 5.491], [1.6, 0.928, 5.512], [3.199, 3.682, 5.539], [6.317, 9.205, 7.415], [1.609, 6.426, 7.444], [3.169, 9.216, 7.438], [0.039, 3.668, 7.47], [4.793, 0.951, 7.461], [1.612, 0.925, 7.466], [4.774, 6.424, 7.472], [3.214, 3.69, 7.505], [1.548, 8.285, 7.988], [0.004, 0.003, 8.04], [4.735, 8.264, 8.076], [3.212, 0.013, 8.096], [0.017, 5.502, 8.11], [3.184, 5.524, 8.149], [4.829, 2.79, 8.159], [1.624, 2.757, 8.164], [1.421, 8.328, 9.89], [6.329, -0.018, 9.979], [0.062, 5.516, 10.041], [4.673, 8.224, 10.047], [3.252, 0.041, 10.058], [4.847, 2.822, 10.135], [1.713, 2.735, 10.135], [3.208, 5.527, 10.145], [6.206, 9.207, 10.576], [3.034, 9.205, 10.566], [1.6, 6.521, 10.662], [4.838, 0.979, 10.696], [1.593, 0.864, 10.673], [4.838, 6.388, 10.712], [3.268, 3.698, 10.772], [0.183, 3.692, 10.962], [2.497, 9.208, 12.274], [1.304, 7.023, 12.404], [1.331, 0.348, 12.41], [6.047, 9.219, 12.819], [5.34, 5.875, 12.751], [5.373, 1.486, 12.749], [0.718, 3.706, 12.787], [3.294, 3.687, 12.983], [3.405, 10.971, 13.592], [3.39, 7.447, 13.594], [1.416, 1.897, 14.289], [1.414, 5.488, 14.294], [1.579, 9.214, 14.748], [3.846, 1.966, 14.796], [3.841, 5.413, 14.812], [4.054, 9.21, 15.021], [5.736, 3.691, 15.059], [5.893, 0.005, 15.14], [5.892, 7.379, 15.134], [2.628, 0.075, 16.498], [2.613, 3.689, 16.366], [2.627, 7.306, 16.5], [0.723, 1.852, 16.662], [0.723, 5.532, 16.665], [0.752, 9.213, 16.9], [4.691, 1.854, 17.155], [4.695, 5.529, 17.161], [4.7, 9.214, 17.314], [0.233, 0.034, 18.273], [0.243, 3.692, 18.166], [0.235, 7.351, 18.278], [4.178, 0.033, 18.716], [4.179, 3.69, 18.633], [4.177, 7.353, 18.718], [2.288, 1.845, 18.931], [2.29, 5.536, 18.932], [2.297, 9.217, 19.037], [5.484, 1.864, 20.242], [5.488, 5.513, 20.232], [5.465, 9.22, 20.35], [0.976, 0.008, 20.566], [1.007, 3.687, 20.473], [0.971, 7.386, 20.571], [3.428, -0.022, 21.017], [3.412, 3.69, 20.925], [3.426, 7.409, 21.016], [1.513, 1.836, 21.982], [1.517, 5.548, 21.965], [1.471, 9.223, 22.051], [3.933, 1.852, 22.409], [3.946, 5.535, 22.395], [3.928, 9.22, 22.67], [5.829, -0.012, 22.865], [5.853, 3.684, 22.658], [5.828, 7.414, 22.861]]}}], "notes_on_the_results": {"notes": ["the search could add or remove atoms at the chemical potentials given, as if from a reservoir, and the interface energy includes what that gained; had the two crystals been their only source, with pure elements left over, the same cells would give 2.26 J/m², or less if those elements reacted in turn"]}, "run_times": ["structure search with the learned potential PET-MAD (215 atoms): 803 s on 16 vCPUs (Intel Xeon).", "r²SCAN relaxation in our DFT code (215 atoms): 874 s on 16 vCPUs (Intel Xeon).", "r²SCAN single point in our DFT code (215 atoms): 1,109 s on 16 vCPUs (AMD EPYC)."]}